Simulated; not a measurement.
{"formula": "Rb2Ta3S6", "space_group": "Cmc2_1", "property": "relaxed structure and formation energy", "method": {"name": "r²SCAN", "program": "dft", "known_error": "On compounds other than oxides and halides in our tests, it missed measured formation enthalpies by 0.06 eV per atom and volumes by 1.6% on average. Its competing phases and elements may have used any of our builds. Put on one zero, their energies agreed within 0.13 meV per atom in nine of ten, but about one magnetic run in fifty ended in another state."}, "notes": ["The values with spin–orbit coupling rest on a further run, with no atom moved. All the others leave it out.", "The hull is built from a list of measured and predicted phases of these elements, in the same method. Most of those were relaxed by a learned potential and then loosely by DFT, which in a few left the potential's cell as it was.", "In our tests the cohesive energies of 22 transition metals missed by 0.4 eV per atom on average, and a compound carries its elements' errors in proportion.", "The states at the Fermi level are averaged over about 0.1 eV.", "A label such as Rb1 counts that element's sites, in the structure's order.", "The formation energy is relative to bcc Rb, bcc Ta and orthorhombic S₈."], "structure": {"cell": {"a": 3.428, "b": 17.485, "c": 16.424}, "sites": [["Rb", "4a", 0, 0.0474, 0], ["Rb", "4a", 0, 0.2896, 0.0038], ["Ta", "4a", 0, 0.0561, 0.2505], ["Ta", "4a", 0, 0.2774, 0.7508], ["Ta", "4a", 0, 0.3894, 0.2545], ["S", "4a", 0, 0.1639, 0.6611], ["S", "4a", 0, 0.1675, 0.1565], ["S", "4a", 0, 0.167, 0.3432], ["S", "4a", 0, 0.1673, 0.8474], ["S", "4a", 0, 0.4969, 0.8447], ["S", "4a", 0, 0.4991, 0.1588]], "relaxed_in": "r²SCAN", "before_relaxation": {"source": "a guess, made by putting other elements into another crystal's structure, and relaxing or resizing it with learned potentials", "space_group": "Cc", "cell": {"a": 3.444, "b": 17.564, "c": 16.505, "beta": 90.81}, "sites": [["Rb", "4a", 0, 0.0495, 0], ["Rb", "4a", 0.0042, 0.2891, 0.9965], ["Ta", "4a", 0.0004, 0.0516, 0.7496], ["Ta", "4a", 0.0004, 0.2822, 0.2482], ["Ta", "4a", 0.4988, 0.1156, 0.2464], ["S", "4a", 0.0044, 0.1697, 0.3385], ["S", "4a", 0.0051, 0.4946, 0.8414], ["S", "4a", 0.0069, 0.1636, 0.8422], ["S", "4a", 0.4925, 0.3287, 0.6535], ["S", "4a", 0.4954, 0.0022, 0.1567], ["S", "4a", 0.4953, 0.3381, 0.1563]]}}, "values": {"formation_energy_eV_per_atom": -1.401, "energy_above_hull_meV_per_atom": 0, "cohesive_energy_eV_per_atom": 5.32, "band_gap_eV": 0.0, "states_at_fermi_level_per_eV_per_atom": 0.29, "unenhanced_sommerfeld_coefficient_mJ_per_K2_per_mol_of_atoms": 0.68, "density_g_per_cm3": 6.11, "volume_Å3_per_atom": 22.38, "magnetic_order": "none", "formation_energy_with_spin_orbit_eV_per_atom": -1.397, "band_gap_with_spin_orbit_eV": 0.0, "states_at_fermi_level_with_spin_orbit_per_eV_per_atom": 0.28, "dimensions_of_bonding": 3, "is_polar": true, "nearest_neighbours_Å": {"Ta–S": 2.47, "Rb–S": 3.2}, "neighbours": {"Rb1 and Rb2": "6 S at 3.20 to 3.34 Å", "Ta1, Ta2 and Ta3": "6 S at 2.47 to 2.50 Å and 6 Ta at 3.38 to 3.43 Å [TaS₆ trigonal prism]", "S1, S2, S3, S4, S5 and S6": "3 Ta at 2.47 to 2.50 Å and 2 Rb at 3.20 to 3.34 Å"}, "shortest_distances_of_other_pairs_Å": {"Rb–Rb": 3.43}, "lowest_mixture_of_other_formulas": [{"formula": "RbTa2S4", "space_group": "Imm2", "share_of_atoms": 0.727, "formation_energy_eV_per_atom": -1.39, "structure_is_by_analogy": true}, {"formula": "Rb3TaS4", "space_group": "Pnma", "share_of_atoms": 0.208, "formation_energy_eV_per_atom": -1.506, "structure_is_from": "the Materials Project"}, {"formula": "Ta3S2", "space_group": "Aem2", "share_of_atoms": 0.065, "formation_energy_eV_per_atom": -0.88, "structure_is_from": "the Materials Project"}], "energy_above_that_mixture_meV_per_atom": -20}, "notes_on_the_results": {"notes": ["DFT reaches this structure both by itself and after a learned potential has taken the relaxation's first steps. No distortion of lower symmetry was looked for, except any that an order of spins or orbitals brings, so the crystal may be unstable against one.", "The crystal's relaxation began in space group Cc with 22 atoms in the primitive cell, and ended within 0.03 Å of the higher symmetry of space group Cmc2_1.", "Through its 6 S, each Ta shares edges with 6 Ta. That count leaves out Rb.", "No other structure of this formula was found to lie lower.", "No lower state came from starting with parallel or opposed spins.", "Its Fermi level lies about 0.7 eV below a gap of about 1.0 eV, with 2 holes between them for every 22 atoms."]}, "run_times": {"relaxation_and_ground_state": ["The learned potential PET-MAD, first guess at the structure, which DFT may not use (22 atoms): 12 s on 4 vCPUs (Intel Xeon).", "r²SCAN single point, 2 runs (22 atoms, 20 k-points, spin-polarised): 31 to 32 s each on 4 vCPUs (AMD EPYC).", "r²SCAN single point, 12 runs (light settings): from 14 s (22 atoms, 80 k-points) to 70 s (22 atoms, 80 k-points, spin-polarised) on 16 vCPUs, summing to 7.2 min.", "r²SCAN relaxation, 3 runs (22 atoms): from 26 s (45 k-points, 4 steps) to 66 s (180 k-points, 4 steps) on 16 vCPUs (Intel Xeon), summing to 2.1 min.", "r²SCAN single point with band energies (22 atoms, 96 k-points, bands at 173 k-points): 71 s on 16 vCPUs (Intel Xeon).", "r²SCAN single point with density of states (22 atoms, 40 k-points, 320-point k-mesh for the density of states): 30 s on 16 vCPUs (Intel Xeon).", "r²SCAN+SOC single point with density of states (22 atoms, 40 k-points, 320-point k-mesh for the density of states): 2.6 min on 16 vCPUs (Intel Xeon).", "Together these used 3.7 vCPU-hours."]}}